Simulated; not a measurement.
{"formula": "Bi3O4Cl", "space_group": "C2/c", "property": "band gap under pressure", "method": {"name": "r²SCAN, from cells of slightly less and more volume with the shape and atoms relaxed, at 0 K", "program": "dft", "known_error": "In our tests of r²SCAN on nine mostly stiff crystals without moments, the gap's dE/d ln V was on average 1.0 eV from the measured one and its dE/dP 7 meV per GPa, though a soft crystal's error per GPa can be many times that."}, "notes": ["The slopes leave out spin–orbit coupling, which can change them.", "The remaining notes are on the crystal's structure and ground state.", "With spin–orbit coupling a gap in r²SCAN is usually too narrow, so it needn't be nearer the real one than the gap without."], "values": {"gap_slope_with_pressure_meV_per_GPa": -53.7, "gap_slope_with_log_volume_eV": 2.12, "least_direct_gap_slope_with_log_volume_eV": 1.76, "hydrostatic_bulk_modulus_GPa": 39.4}, "structure": {"cell": {"a": 19.452, "b": 5.692, "c": 5.73, "beta": 105.69}, "sites": [["Bi", "4e", 0, 0.704, 0.25], ["Bi", "8f", 0.1455, 0.2051, 0.4365], ["O", "8f", 0.0648, 0.4312, 0.4829], ["O", "8f", 0.0927, 0.039, 0.1082], ["Cl", "4c", 0.25, 0.25, 0]], "relaxed_in": "r²SCAN", "starting_structure": "a measured one from the Crystallography Open Database"}, "ground_state": {"method": "r²SCAN", "program": "dft", "energy_above_hull_meV_per_atom": 2, "band_gap_eV": 3.0, "band_gap_with_spin_orbit_eV": 2.75, "magnetic_order": "none"}, "notes_on_the_results": {"notes": ["With 2% less and more volume (steps of 0.02 in ln V), and the shape and atoms relaxed, the pressure changes by +0.83 and −0.74 GPa, which is a bulk modulus of 39.4 GPa. Each 1% of volume changes a by 0.42%, b by 0.25% and c by 0.30%, and the angles too.", "The r²SCAN gap changes by −43 meV when squeezed and by +42 meV when stretched, so dE/d ln V is 2.12 eV and dE/dP is −53.7 meV per GPa.", "The least direct gap changes by −37 meV when squeezed and by +33 meV when stretched, so its dE/d ln V is 1.76 eV and its dE/dP is −44.6 meV per GPa.", "The remaining notes are on the crystal's structure and ground state.", "Without spin–orbit coupling, a wide gap in r²SCAN of an oxide of Bi is typically within about 10% of the measured edge of absorption."]}, "run_times": {"this_property": ["r²SCAN relaxation in a fixed cell, 7 runs (16 atoms, 128 k-points): from 16 s (1 step) to 39 s (6 steps) on 16 vCPUs (AMD EPYC), summing to 3.1 min.", "r²SCAN single point with band energies, 3 runs (16 atoms, bands at 34 k-points): from 18 s (36 k-points) to 20 s (32 k-points) on 4 vCPUs (AMD EPYC), summing to 57 s.", "Together these used 54 vCPU-minutes."]}}